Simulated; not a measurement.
{"formula": "B6P", "space_group": "R-3m", "property": "the gap in a hybrid whose exact exchange follows the crystal's screening at every distance", "method": {"name": "a range-separated dielectric-dependent hybrid, starting from the crystal as relaxed in r²SCAN", "program": "dft", "run_in": "DD-RSH-CAM", "in_general": "DD-RSH-CAM (Chen et al., 2018, Phys. Rev. Materials 2, 073803) has full exact exchange at short range, and at long range a share 1/ε∞, by r²SCAN. Elements beyond Ni bring spin–orbit coupling, except beside some lanthanides. Zero-point motion is omitted. On 37 semiconductors without O or Cu, at measured cells, its mean error was 0.16 eV, and plain HSE06's 0.22. Many oxides' gaps are 0.5 to 1 eV too wide. The DFT code gives the permittivity, the screening and the levels. Our own scripts fit the range, and find the band edges, taking levels between the k-mesh's points from a like hybrid of shorter range."}, "notes": ["The DFT code calculated the crystal as relaxed in r²SCAN, with no atom moved, and made its orbitals self-consistent in the dielectric-dependent hybrid DD-RSH-CAM. Here its share of exact exchange falls from 100% at short range to 13.7% at long range, and the rest is PBE's. The share is half way down when two electrons are 0.33 Å apart."], "structure": {"cell": {"a": 5.98, "c": 11.829}, "sites": [["B", "18h", 0.1046, 0.8954, 0.3826], ["B", "18h", 0.1555, 0.8445, 0.5284], ["P", "6c", 0, 0, 0.0949]], "relaxed_in": "r²SCAN", "starting_structure": "a calculated one from the Materials Project"}, "values": {"band_gap_by_DD-RSH-CAM_in_eV": 3.36, "excess_of_the_least_direct_gap_over_the_band_gap_by_DD-RSH-CAM_in_eV": 0.27, "electronic_permittivity_by_r²SCAN": 7.29, "inverse_range_of_the_screening_in_Å⁻¹": 1.45}, "notes_on_the_results": {"notes": ["The share at long range is the inverse of the electronic permittivity, which by perturbation theory in r²SCAN is 7.29, the mean of the principal values 7.27, 7.30 and 7.30.", "The inverse range, μ = 1.45 Å⁻¹, is fitted to the screening, as calculated at 492 wavevectors in the random-phase approximation on r²SCAN's bands.", "Band gap in DD-RSH-CAM, without spin–orbit coupling: 3.36 eV, indirect, from the zone-boundary point k = (0, 0, 1.5) to the zone-boundary point k = (0.5, 0, 0.5). The least direct gap is 3.62 eV, at the zone-boundary point k = (0.5, 0, 0.5). Here k is in the reciprocal axes of the conventional cell."]}, "run_times": {"this_calculation": ["r²SCAN DFPT permittivity and Born charges with their ground state (14 atoms, 5×5×5 k-mesh, further k-points of its own for the field's response): 12 s on 16 vCPUs (Intel Xeon).", "RPA@r²SCAN dielectric matrix at one q-point with its ground state (14 atoms, 4 k-points, 1,096 empty bands, 150 eV screening cutoff): 6 s on 16 vCPUs (AMD EPYC).", "DD-RSH-CAM single point (14 atoms, 80 k-points): 18 s on 16 vCPUs (Intel Xeon).", "DD-RSH-CAM's screened stand-in single point with band energies (14 atoms, 80 k-points, bands at 4 k-points): 16 s on 16 vCPUs (AMD EPYC).", "Together these used 14 vCPU-minutes."]}}